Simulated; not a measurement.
{"material": "amorphous In₄₃Zn₂₈Ga₂₀Hf₉ oxide", "family": "amorphous oxide semiconductors", "design": {"base": "In", "second": "Hf", "second_percent": 9, "third": "Zn", "third_percent": 28, "fourth": "Ga", "fourth_percent": 20}, "nominal_atomic_percent": {"Ga": 8.32, "Hf": 3.74, "In": 17.88, "O": 58.42, "Zn": 11.64}, "method": "One cell of this glass, which learned potentials quenched from the melt and DFT then relaxed. One cell's values scatter about the glass's. Springs kept the hot anions from pairing. So fast a quench leaves more disorder than a real glass has, and the composition may really crystallise or unmix. VASP then calculated the cells in r²SCAN+rVV10 at one k-point, without spin. A cell counts as relaxed if no force is over 0.15 eV/Å. A learned potential proposes how the ions follow a strain or a field, and directions in which it slides are pinned. That can leave one cell's modulus a fifth too high. The moduli are Voigt's averages, an upper bound. Neighbours are counted within 1.32 times the cation's usual distance to its three nearest anions, and their means are over the cations. The mean bond length averages each kind of bond's median. The formation energy is from the elements' crystals and molecules, whose runs had their own cutoff and k-meshes, with no correction. The electrons' responses are plain r²SCAN's. The spectrum is of independent electrons on a finer mesh, with the empty bands raised by HSE06's shift. Tauc's line is fitted where α is 30,000 to 200,000 per cm, and no gap is given where it ends well below the cells' lowest transitions. The index is at 633 nm, from ε∞ in a finite field, with that spectrum's dispersion.", "check_against_measurements": {"summary": "Against measurements on dense films and bulk glasses of oxides and oxynitrides, this method's mean error, and its root-mean-square error in a change, were: density 1% low and 5% (45 cases); Young's modulus 18% low and 21% (29 cases); index 1% high and 3% (34 cases); dielectric constant κ 3% low and 37% (76 cases); Tauc gap 13% low and 23% (31 cases, and 1 with no value). Over amorphous materials of all sorts, they were 1% high and 2% for 50 bond lengths, and 1% high and 13% for 53 coordination numbers. No formation energy or thermal conductivity was compared.", "properties": {"density": {"bar": "met", "least_change_taken_as_resolved": "12%"}, "Young's modulus": {"bar": "missed, with an error in a change of 21% (23% among films), against a bar of 11% and 64% for predicting no change", "least_change_taken_as_resolved": "26%"}, "refractive index": {"bar": "missed, with an error in a change of 4.1% among films, against a bar of 3.5% and 19% for predicting no change", "least_change_taken_as_resolved": "7%"}, "dielectric constant κ": {"bar": "missed, with an error in a change of 37% (45% among films), against a bar of 15% and 90% for predicting no change", "least_change_taken_as_resolved": "57%"}, "mean bond length": {"bar": "missed, with an error in a change of 2.7% among films, against a bar of 2% and 22% for predicting no change", "least_change_taken_as_resolved": "4%"}, "mean coordination number": {"bar": "missed, with an error in a change of 13% (15% among films), against a bar of 10% and 69% for predicting no change", "least_change_taken_as_resolved": "17%"}}}, "atoms_in_the_cell": {"Ga": 8, "Hf": 4, "In": 18, "O": 59, "Zn": 12}, "density_g_per_cm3": 6.705, "youngs_modulus_gpa": 108.644, "mean_coordination": 5.119, "mean_bond_length_angstrom": 2.073, "formation_energy_ev_per_atom": -2.004, "bulk_modulus_gpa": 119.591, "shear_modulus_gpa": 40.281, "failures": [], "structure_from_the_learned_potential": {"cubic_cell_side_angstrom": 10.833, "positions_angstrom": {"Ga": [[3.517, 1.995, 10.538], [9.098, 8.274, 9.396], [3.864, 8.147, 9.4], [6.218, 5.739, 3.273], [3.35, 4.072, 8.045], [10.418, 10.42, 2.055], [0.834, 5.288, 1.879], [1.176, 7.191, 9.898]], "Hf": [[8.273, 5.832, 1.072], [6.164, 5.988, 9.217], [7.123, 2.851, 3.565], [3.663, 10.741, 7.468]], "In": [[2.275, 7.517, 6.319], [6.164, 2.376, 7.926], [4.02, 5.286, 0.552], [7.022, 0.062, 5.733], [8.336, 6.668, 6.36], [7.509, 10.818, 0.788], [1.014, 1.83, 7.51], [5.402, 7.997, 5.853], [0.749, 3.948, 10.157], [3.967, 2.499, 4.955], [2.09, 10.184, 4.003], [1.342, 10.344, 10.399], [0.057, 7.367, 3.869], [9.182, 0.882, 9.101], [9.943, 9.504, 6.32], [6.288, 2.992, 0.221], [5.229, 8.104, 1.754], [5.095, 0.114, 2.934]], "O": [[6.65, 6.518, 4.893], [2.146, 0.377, 8.724], [8.956, 2.263, 2.965], [3.884, 6.481, 5.549], [0.173, 5.759, 9.248], [2.465, 3.012, 9.362], [5.878, 1.413, 4.508], [5.293, 7.613, 8.22], [1.76, 4.136, 7.157], [4.567, 6.197, 2.473], [5.325, 4.129, 4.054], [6.984, 3.889, 9.115], [8.131, 1.755, 10.73], [6.777, 5.766, 7.361], [2.412, 8.505, 10.792], [10.398, 2.714, 8.9], [2.469, 3.71, 3.964], [9.302, 4.901, 7.175], [5.143, 1.804, 9.695], [7.082, 9.017, 6.759], [8.981, 10.821, 5.043], [3.312, 1.021, 3.525], [4.314, 5.093, 9.196], [2.338, 7.518, 8.418], [9.14, 7.921, 4.819], [9.313, 4.326, 0.156], [10.729, 8.531, 10.196], [4.477, 9.864, 9.124], [6.15, 9.454, 4.19], [5.697, 9.983, 1.175], [7.991, 9.829, 9.623], [10.45, 0.442, 0.389], [2.485, 0.918, 0.736], [7.144, 7.248, 2.231], [3.59, 9.084, 2.878], [2.718, 1.339, 6.299], [6.378, 1.695, 1.929], [10.749, 2.604, 5.755], [1.887, 5.752, 0.344], [0.681, 8.991, 2.559], [8.011, 6.88, 10.065], [3.617, 9.242, 6.162], [0.984, 8.953, 5.339], [9.55, 7.897, 7.63], [6.381, 5.125, 0.387], [7.562, 4.619, 2.609], [10.535, 0.056, 7.769], [7.493, 3.424, 5.437], [1.812, 6.435, 2.977], [5.474, 0.579, 7.09], [0.6, 0.727, 3.187], [8.019, 1.543, 7.436], [4.816, 7.192, 10.72], [4.655, 3.469, 6.83], [10.06, 6.18, 2.154], [8.689, 9.869, 2.193], [0.742, 3.46, 1.454], [4.138, 3.287, 0.945], [0.735, 6.13, 5.559]], "Zn": [[7.846, 8.684, 3.527], [3.381, 5.48, 3.942], [8.898, 4.277, 9.014], [6.004, 4.737, 5.908], [1.131, 4.088, 5.27], [6.319, 9.406, 8.537], [8.999, 3.057, 6.515], [1.99, 2.069, 2.333], [0.274, 5.525, 7.37], [10.037, 1.468, 4.353], [2.274, 8.064, 1.845], [9.565, 2.588, 1.173]]}}, "structure_relaxed_by_dft": {"cubic_cell_side_angstrom": 10.786, "positions_angstrom": {"Ga": [[3.468, 1.94, 10.449], [9.066, 8.222, 9.367], [3.852, 8.127, 9.368], [6.197, 5.707, 3.236], [3.321, 4.085, 8.011], [10.376, 10.384, 2.068], [0.853, 5.241, 1.899], [1.175, 7.164, 9.88]], "Hf": [[8.256, 5.785, 1.079], [6.142, 5.968, 9.185], [7.1, 2.821, 3.551], [3.651, 10.705, 7.431]], "In": [[2.269, 7.476, 6.291], [6.152, 2.4, 7.84], [4.002, 5.252, 0.561], [7.004, 0.069, 5.703], [8.308, 6.63, 6.328], [7.473, 10.776, 0.788], [1.009, 1.843, 7.482], [5.4, 7.953, 5.855], [0.721, 3.945, 10.124], [3.942, 2.483, 4.929], [2.102, 10.157, 4.028], [1.322, 10.299, 10.356], [0.055, 7.344, 3.849], [9.138, 0.87, 9.055], [9.899, 9.454, 6.307], [6.242, 2.963, 0.202], [5.22, 8.075, 1.748], [5.064, 0.105, 2.908]], "O": [[6.634, 6.493, 4.853], [2.173, 0.432, 8.726], [8.919, 2.216, 2.945], [3.884, 6.425, 5.55], [0.129, 5.753, 9.229], [2.42, 3.016, 9.312], [5.85, 1.392, 4.467], [5.271, 7.588, 8.172], [1.734, 4.158, 7.119], [4.537, 6.184, 2.458], [5.286, 4.105, 4.006], [6.942, 3.903, 9.056], [8.065, 1.744, 10.653], [6.727, 5.772, 7.311], [2.424, 8.468, 10.753], [10.336, 2.702, 8.853], [2.438, 3.692, 3.928], [9.256, 4.876, 7.128], [5.106, 1.808, 9.599], [7.095, 8.99, 6.738], [8.96, 10.761, 5.01], [3.304, 1.028, 3.506], [4.286, 5.087, 9.174], [2.316, 7.492, 8.381], [9.101, 7.883, 4.806], [9.281, 4.276, 0.163], [10.685, 8.518, 10.194], [4.475, 9.847, 9.083], [6.119, 9.395, 4.172], [5.656, 9.949, 1.138], [7.965, 9.775, 9.593], [10.387, 0.493, 0.402], [2.485, 0.86, 0.751], [7.13, 7.213, 2.199], [3.59, 9.053, 2.892], [2.659, 1.299, 6.23], [6.342, 1.697, 1.921], [10.703, 2.612, 5.735], [1.878, 5.725, 0.343], [0.684, 8.945, 2.542], [7.978, 6.826, 10.024], [3.604, 9.195, 6.133], [0.978, 8.913, 5.322], [9.543, 7.832, 7.609], [6.342, 5.084, 0.409], [7.56, 4.584, 2.615], [10.523, 0.037, 7.757], [7.394, 3.372, 5.457], [1.818, 6.411, 2.984], [5.425, 0.621, 7.002], [0.619, 0.723, 3.193], [7.985, 1.499, 7.394], [4.826, 7.164, 10.67], [4.603, 3.465, 6.782], [10.023, 6.145, 2.152], [8.646, 9.813, 2.176], [0.749, 3.424, 1.455], [4.071, 3.24, 0.932], [0.715, 6.112, 5.526]], "Zn": [[7.817, 8.639, 3.519], [3.381, 5.448, 3.929], [8.86, 4.268, 8.975], [5.922, 4.757, 5.872], [1.11, 4.102, 5.237], [6.312, 9.365, 8.516], [8.953, 3.039, 6.479], [2.023, 2.078, 2.318], [0.256, 5.543, 7.35], [10.022, 1.464, 4.347], [2.287, 8.028, 1.851], [9.57, 2.497, 1.144]]}}, "run_times": ["melt and quench on the learned potential PET-MAD-S 1.6 (with VASP's single points, to correct its pressure), 6 runs (98 to 101 atoms): 1,929 to 4,339 s each on 16 vCPUs (AMD EPYC, Intel Xeon).", "r²SCAN+rVV10 relaxation in VASP, 6 runs (98 to 101 atoms): 1,553 to 6,136 s each on 16 vCPUs (AMD EPYC, Intel Xeon).", "r²SCAN response to a field in VASP, 4 runs (98 to 101 atoms): 2,438 to 3,376 s each on 16 vCPUs (AMD EPYC).", "r²SCAN+rVV10 force constants in VASP, 4 runs (98 to 101 atoms): 1,556 to 5,019 s each on 16 vCPUs (AMD EPYC, Intel Xeon).", "r²SCAN+rVV10 elastic constants in VASP, 6 runs (98 to 101 atoms): 2,725 to 13,957 s each on 16 vCPUs (AMD EPYC, Intel Xeon).", "HSE06 levels in VASP, 4 runs (98 to 101 atoms): 193 to 481 s each on 16 vCPUs (AMD EPYC, Intel Xeon).", "r²SCAN optical spectrum in VASP, 4 runs (98 to 101 atoms): 1,293 to 3,803 s each on 16 vCPUs (AMD EPYC, Intel Xeon)."]}